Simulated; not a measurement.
{"formula": "CsNbN2", "space_group": "Fd-3m", "property": "band gap under pressure", "method": {"name": "r²SCAN, from cells of slightly less and more volume with the shape and atoms relaxed, at 0 K", "program": "dft", "known_error": "In our tests of r²SCAN on nine mostly stiff crystals without moments, the gap's dE/d ln V was on average 1.0 eV from the measured one and its dE/dP 7 meV per GPa, though a soft crystal's error per GPa can be many times that."}, "notes": ["The remaining notes are on the crystal's structure and ground state.", "A real form can lie above another if it is made at high pressure or temperature. DFT can also misrank two forms, as r²SCAN puts rutile above anatase, and hcp Co above bcc.", "The gap in r²SCAN is typically 20 to 30% too narrow, by our tests."], "values": {"gap_slope_with_pressure_meV_per_GPa": 30.1, "gap_slope_with_log_volume_eV": -3.12, "least_direct_gap_slope_with_log_volume_eV": -3.15, "hydrostatic_bulk_modulus_GPa": 104}, "structure": {"origin_choice": 2, "cell": {"a": 8.894}, "sites": [["Cs", "8a", 0.125, 0.125, 0.125], ["Nb", "8b", 0.375, 0.375, 0.375], ["N", "16d", 0.5, 0.5, 0.5]], "relaxed_in": "r²SCAN", "starting_structure": "a calculated one from the Materials Project"}, "ground_state": {"method": "r²SCAN", "program": "dft", "energy_above_hull_meV_per_atom": 9, "band_gap_eV": 2.01, "magnetic_order": "none"}, "notes_on_the_results": {"notes": ["With 2% less and more volume (steps of 0.02 in ln V), and the shape and atoms relaxed, the pressure changes by +2.15 and −1.99 GPa, which is a bulk modulus of 104 GPa.", "The r²SCAN gap changes by +63 meV when squeezed and by −62 meV when stretched, so dE/d ln V is −3.12 eV and dE/dP is 30.1 meV per GPa.", "The least direct gap changes by +63 meV when squeezed and by −63 meV when stretched, so its dE/d ln V is −3.15 eV and its dE/dP is 30.4 meV per GPa.", "The remaining notes are on the crystal's structure and ground state.", "The crystal lies 9 meV per atom above another structure of this formula, one from the Materials Project in space group Pbca."]}, "run_times": {"this_property": ["r²SCAN relaxation in a fixed cell, 3 runs (8 atoms, 6×6×6 k-mesh, 1 step): 6 to 7 s each on 4 vCPUs (AMD EPYC), summing to 20 s.", "r²SCAN single point with band energies, 3 runs (8 atoms, 4×4×4 k-mesh, bands at 22 k-points): 8 to 10 s each on 4 vCPUs (AMD EPYC), summing to 28 s.", "Together these used 3.2 vCPU-minutes."]}}